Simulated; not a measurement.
{"formula": "Ta6VMo5", "space_group": "Immm", "property": "orbital make-up of the electronic states", "method": {"name": "r²SCAN, with Löwdin's projections of the states", "program": "our DFT code", "known_error": "In our tests on 61 crystals, our DFT code and VASP agreed within 0.05 eV on a centre and 1 point on a share nine times in ten, but another choice of orbitals often changes a share by 10 to 60% of itself, and typically moves a centre by 0.1 eV, or by 0.3 for an early metal's d and 0.7 for a metal's p."}, "notes": ["Our DFT code projects the states on free atoms' orbitals, made orthogonal by Löwdin's method, and our own script averages over energy, so counts and shares are approximate.", "A shell's centre is the mean energy of the middle 80% of its filled states, over all its element's atoms, and its marks are the means around their 10% and 90% points. Its count includes its share of the bonds, so a formally empty shell has one too.", "Energies are from the Fermi level, and states are counted down to −17 eV. A shell may have gaps between its marks, so its centre is a mean and needn't be a level. Weight in a distant band can pull a mark far out, and the centre too.", "Densities of states are of both spins, and are converged to about 5%, except beside narrow peaks and in dips. Those at the Fermi level are averaged over about 0.1 eV, so beside a steep edge they take in its tail.", "The rest of the states lies in shells that aren't named, such as most elements' outer s, or in no orbital, as between the atoms. Most metals' empty p shells aren't projected on, so their neighbours' counts and shares take in part of that weight.", "These states are calculated without spin–orbit coupling, which would split Ta 5d.", "The remaining notes are on the crystal's structure and ground state.", "r²SCAN can give a metal moments that are too large, or that the real one lacks, and can choose the wrong order."], "structure": {"cell": {"a": 4.544, "b": 6.425, "c": 13.633}, "sites": [["Ta", "4g", 0, 0.2525, 0], ["Ta", "8l", 0, 0.2489, 0.3326], ["V", "2b", 0, 0.5, 0.5], ["Mo", "2c", 0.5, 0.5, 0], ["Mo", "4i", 0, 0, 0.1634], ["Mo", "4j", 0.5, 0, 0.3327]], "relaxed_in": "r²SCAN", "starting_structure": "a calculated one from the Alexandria database"}, "values": {"filled_shells": {"Ta 5d": {"electrons_per_atom": 3.9, "centre_eV": -2.06, "lower_mark_eV": -4.0, "upper_mark_eV": -0.6}, "V 3d": {"electrons_per_atom": 3.8, "centre_eV": -1.48, "lower_mark_eV": -3.4, "upper_mark_eV": -0.4}, "Mo 4d": {"electrons_per_atom": 5.4, "centre_eV": -2.0, "lower_mark_eV": -3.9, "upper_mark_eV": -0.5}}, "states_at_the_fermi_level_per_eV_per_atom": 0.63, "mean_states_per_eV_per_atom_in_ranges_from_the_fermi_level": {"−1.5 to 0 eV": 1.28, "−0.3 to 0 eV": 0.81, "0 to 0.3 eV": 0.53, "0 to 1.5 eV": 0.46}, "shares_at_the_fermi_level_percent": {"Mo 4d": 38, "Ta 5d": 32, "V 3d": 11, "the rest": 19}, "states_at_the_fermi_level_per_eV_per_atom_of_its_element": {"Ta 5d": 0.4, "V 3d": 0.8, "Mo 4d": 0.58}}, "ground_state": {"method": "r²SCAN", "program": "our DFT code", "energy_above_hull_meV_per_atom": 14, "magnetic_order": "antiferromagnetic"}, "notes_on_the_results": {"notes": ["Within 1.5 eV of the Fermi level the density of states, per eV and atom and averaged over about 0.1 eV, is highest (1.76) at −0.75 eV. It stays above half of that from −2.28 to −0.23 eV, which reaches beyond those 1.5 eV. Within 1.5 eV of the Fermi level it is lowest (0.29) at +1.40 eV."]}, "run_times": {"this_property": ["Our DFT code, r²SCAN single point with density of states (24 atoms, 180 k-points, 900-point k-mesh for the density of states, spin-polarised): 3.1 min on 16 vCPUs (AMD EPYC)."]}}